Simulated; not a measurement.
{"material": "amorphous La₀.₆Zn₀.₄O₁.₃ on GaN", "family": "amorphous insulators on GaN and silicon carbide", "design": {"channel": "GaN", "host": "La", "guest": "Zn", "share": 0.4, "nitrogen": 0}, "what": "one periodic stack of amorphous La₀.₆Zn₀.₄O₁.₃ and GaN(0001), with two interfaces", "formula": "Ga120La28Zn19H18N120O70", "method": "Quenched from the melt with the learned potential PET-MAD, and partly relaxed in r²SCAN with the channel's inner planes held. The barriers use this stack's line-up, HSE06 edges for the channel, and dielectric-dependent PBE0 edges for the vibrating glass. The channel is two mirrored halves, whose backs are capped with hydrogen and face each other across a gap.", "check_against_measurements": {"summary": "Barriers for holes were compared with 18 photoemission values from three groups, mostly of simple oxides on GaN. A change of insulator within one group's values was 0.63 eV off, against 1.03 eV for predicting no change, but among the metal oxides alone it was hardly better than predicting no change. Barriers for electrons failed the same check (1.6 eV off, no better than no change), and oxynitrides, the interface's own dipole and the other properties are unchecked.", "properties": {"barrier for holes": {"bar": "missed, with an error in a change of 0.63 eV, where 0.5 was allowed and predicting no change gives 1.03", "least_change_taken_as_resolved": "0.65 eV"}}, "failed": {"barrier for electrons": "an error in a change of 1.63 eV, against a bar of 0.50 and 1.60 for predicting no change"}}, "caveats": ["The hybrid's gaps of these glasses can miss those of real films by about 2 eV either way. Silica's is 9.9 eV against a measured 8.9 (Afanas'ev and Stesmans, 2000), and MgO's barriers on GaN are 2.3 eV for holes and 0.1 for electrons, against a measured 1.2 and 2.8 (Supardan and colleagues, 2019)."], "caution": "Some of these results are doubtful; see the notes after them.", "against_photoemission": "This very pair wasn't compared. In the check's La₂O₃ on GaN, the barrier for holes is 0.97 eV below one group's measured value. This design may miss by another amount.", "quench_ps": 14.1, "barriers_ev": {"electrons": 0.714, "holes": 0.677}, "r2scan_gap_at_one_k_point_ev": 2.326, "largest_force_left_ev_angstrom": 0.102, "structure_from_learned_potential": {"lattice_angstrom": [[9.567, 5.524, 0.0], [-9.567, 5.524, 0.0], [0.0, 0.0, 47.634]], "sites_fractional": [["Ga", 0.0075, 0.4999, 0.5888], ["Ga", 0.1596, 0.8242, 0.5912], ["Ga", 0.01, 0.0045, 0.5889], ["Ga", 0.1696, 0.3357, 0.5896], ["Ga", 0.3416, 0.6811, 0.5893], ["Ga", 0.3377, 0.1678, 0.5916], ["Ga", 0.4994, 0.5001, 0.5919], ["Ga", 0.6718, 0.8293, 0.5863], ["Ga", 0.5, 0.002, 0.5802], ["Ga", 0.6741, 0.3397, 0.59], ["Ga", 0.8331, 0.6696, 0.5891], ["Ga", 0.8335, 0.159, 0.5889], ["N", 0.1706, 0.668, 0.5753], ["N", 0.3286, 0.9956, 0.5765], ["N", 0.1755, 0.1713, 0.576], ["N", 0.337, 0.5076, 0.5771], ["N", 0.5093, 0.8395, 0.5738], ["N", 0.5037, 0.3344, 0.5773], ["N", 0.6639, 0.6595, 0.5748], ["N", 0.839, 0.9979, 0.575], ["N", 0.6696, 0.1702, 0.5757], ["N", 0.8397, 0.5043, 0.5763], ["N", 0.0013, 0.834, 0.5756], ["N", 0.9989, 0.3284, 0.5756], ["Ga", 0.167, 0.667, 0.5346], ["Ga", 0.3294, 0.9994, 0.5342], ["Ga", 0.1679, 0.1675, 0.5349], ["Ga", 0.3343, 0.5009, 0.5355], ["Ga", 0.5007, 0.8317, 0.5329], ["Ga", 0.5003, 0.3338, 0.5356], ["Ga", 0.666, 0.6643, 0.5342], ["Ga", 0.8347, 0.0, 0.5342], ["Ga", 0.6696, 0.1698, 0.5337], ["Ga", 0.8346, 0.5011, 0.535], ["Ga", 0.9999, 0.8332, 0.5347], ["Ga", 0.0005, 0.3331, 0.5347], ["N", 0.0, 0.5, 0.5211], ["N", 0.1667, 0.8333, 0.5211], ["N", 0.0, 0.0, 0.5211], ["N", 0.1667, 0.3333, 0.5211], ["N", 0.3333, 0.6667, 0.5211], ["N", 0.3333, 0.1667, 0.5211], ["N", 0.5, 0.5, 0.5211], ["N", 0.6667, 0.8333, 0.5211], ["N", 0.5, 0.0, 0.5211], ["N", 0.6667, 0.3333, 0.5211], ["N", 0.8333, 0.6667, 0.5211], ["N", 0.8333, 0.1667, 0.5211], ["Ga", 0.0, 0.5, 0.48], ["Ga", 0.1667, 0.8333, 0.48], ["Ga", 0.0, 0.0, 0.48], ["Ga", 0.1667, 0.3333, 0.48], ["Ga", 0.3333, 0.6667, 0.48], ["Ga", 0.3333, 0.1667, 0.48], ["Ga", 0.5, 0.5, 0.48], ["Ga", 0.6667, 0.8333, 0.48], ["Ga", 0.5, 0.0, 0.48], ["Ga", 0.6667, 0.3333, 0.48], ["Ga", 0.8333, 0.6667, 0.48], ["Ga", 0.8333, 0.1667, 0.48], ["N", 0.1667, 0.6667, 0.4665], ["N", 0.3333, 1.0, 0.4665], ["N", 0.1667, 0.1667, 0.4665], ["N", 0.3333, 0.5, 0.4665], ["N", 0.5, 0.8333, 0.4665], ["N", 0.5, 0.3333, 0.4665], ["N", 0.6667, 0.6667, 0.4665], ["N", 0.8333, 1.0, 0.4665], ["N", 0.6667, 0.1667, 0.4665], ["N", 0.8333, 0.5, 0.4665], ["N", 0.0, 0.8333, 0.4665], ["N", 1.0, 0.3333, 0.4665], ["Ga", 0.1667, 0.6667, 0.4255], ["Ga", 0.3333, 1.0, 0.4255], ["Ga", 0.1667, 0.1667, 0.4255], ["Ga", 0.3333, 0.5, 0.4255], ["Ga", 0.5, 0.8333, 0.4255], ["Ga", 0.5, 0.3333, 0.4255], ["Ga", 0.6667, 0.6667, 0.4255], ["Ga", 0.8333, 1.0, 0.4255], ["Ga", 0.6667, 0.1667, 0.4255], ["Ga", 0.8333, 0.5, 0.4255], ["Ga", 0.0, 0.8333, 0.4255], ["Ga", 1.0, 0.3333, 0.4255], ["N", 0.0, 0.5, 0.412], ["N", 0.1667, 0.8333, 0.412], ["N", 0.0, 0.0, 0.412], ["N", 0.1667, 0.3333, 0.412], ["N", 0.3333, 0.6667, 0.412], ["N", 0.3333, 0.1667, 0.412], ["N", 0.5, 0.5, 0.412], ["N", 0.6667, 0.8333, 0.412], ["N", 0.5, 0.0, 0.412], ["N", 0.6667, 0.3333, 0.412], ["N", 0.8333, 0.6667, 0.412], ["N", 0.8333, 0.1667, 0.412], ["Ga", 0.0, 0.5, 0.3709], ["Ga", 0.1667, 0.8333, 0.3709], ["Ga", 0.0, 0.0, 0.3709], ["Ga", 0.1667, 0.3333, 0.3709], ["Ga", 0.3333, 0.6667, 0.3709], ["Ga", 0.3333, 0.1667, 0.3709], ["Ga", 0.5, 0.5, 0.3709], ["Ga", 0.6667, 0.8333, 0.3709], ["Ga", 0.5, 0.0, 0.3709], ["Ga", 0.6667, 0.3333, 0.3709], ["Ga", 0.8333, 0.6667, 0.3709], ["Ga", 0.8333, 0.1667, 0.3709], ["N", 0.1667, 0.6667, 0.3575], ["N", 0.3333, 1.0, 0.3575], ["N", 0.1667, 0.1667, 0.3575], ["N", 0.3333, 0.5, 0.3575], ["N", 0.5, 0.8333, 0.3575], ["N", 0.5, 0.3333, 0.3575], ["N", 0.6667, 0.6667, 0.3575], ["N", 0.8333, 1.0, 0.3575], ["N", 0.6667, 0.1667, 0.3575], ["N", 0.8333, 0.5, 0.3575], ["N", 0.0, 0.8333, 0.3575], ["N", 1.0, 0.3333, 0.3575], ["H", 0.3333, 1.0, 0.3361], ["H", 0.1667, 0.1667, 0.3361], ["H", 0.3333, 0.5, 0.3361], ["H", 0.5, 0.8333, 0.3361], ["H", 0.6667, 0.6667, 0.3361], ["H", 0.6667, 0.1667, 0.3361], ["H", 0.8333, 0.5, 0.3361], ["H", 0.0, 0.8333, 0.3361], ["H", 1.0, 0.3333, 0.3361], ["Ga", 0.0004, 0.4968, 0.9988], ["Ga", 0.1627, 0.8307, 0.9973], ["Ga", 0.9976, 0.9955, 0.0004], ["Ga", 0.1672, 0.3325, 0.0008], ["Ga", 0.3314, 0.6681, 0.0021], ["Ga", 0.3297, 0.1658, 0.0], ["Ga", 0.4992, 0.5005, 0.0087], ["Ga", 0.6606, 0.8337, 0.9989], ["Ga", 0.4987, 0.9976, 0.0008], ["Ga", 0.6705, 0.3334, 0.0001], ["Ga", 0.8306, 0.6654, 0.9968], ["Ga", 0.8335, 0.1632, 0.0006], ["N", 0.1625, 0.6659, 0.0133], ["N", 0.3299, 0.9982, 0.0127], ["N", 0.1646, 0.1646, 0.0137], ["N", 0.3318, 0.4995, 0.0148], ["N", 0.498, 0.833, 0.0146], ["N", 0.5006, 0.3324, 0.0135], ["N", 0.667, 0.6686, 0.013], ["N", 0.8304, 0.9953, 0.0135], ["N", 0.6669, 0.1658, 0.0135], ["N", 0.8345, 0.5014, 0.0122], ["N", 0.9957, 0.8281, 0.0127], ["N", 0.9999, 0.3318, 0.0137], ["Ga", 0.1651, 0.667, 0.0541], ["Ga", 0.3322, 0.9986, 0.0539], ["Ga", 0.1661, 0.166, 0.0546], ["Ga", 0.3311, 0.4998, 0.056], ["Ga", 0.5004, 0.8337, 0.055], ["Ga", 0.5002, 0.3309, 0.0554], ["Ga", 0.6701, 0.6699, 0.0549], ["Ga", 0.8333, 0.9996, 0.0544], ["Ga", 0.667, 0.1663, 0.0545], ["Ga", 0.8343, 0.5011, 0.0536], ["Ga", 0.9999, 0.8323, 0.0537], ["Ga", 0.9996, 0.3335, 0.0545], ["N", 0.0, 0.5, 0.068], ["N", 0.1667, 0.8333, 0.068], ["N", 0.0, 0.0, 0.068], ["N", 0.1667, 0.3333, 0.068], ["N", 0.3333, 0.6667, 0.068], ["N", 0.3333, 0.1667, 0.068], ["N", 0.5, 0.5, 0.068], ["N", 0.6667, 0.8333, 0.068], ["N", 0.5, 0.0, 0.068], ["N", 0.6667, 0.3333, 0.068], ["N", 0.8333, 0.6667, 0.068], ["N", 0.8333, 0.1667, 0.068], ["Ga", 0.0, 0.5, 0.109], ["Ga", 0.1667, 0.8333, 0.109], ["Ga", 0.0, 0.0, 0.109], ["Ga", 0.1667, 0.3333, 0.109], ["Ga", 0.3333, 0.6667, 0.109], ["Ga", 0.3333, 0.1667, 0.109], ["Ga", 0.5, 0.5, 0.109], ["Ga", 0.6667, 0.8333, 0.109], ["Ga", 0.5, 0.0, 0.109], ["Ga", 0.6667, 0.3333, 0.109], ["Ga", 0.8333, 0.6667, 0.109], ["Ga", 0.8333, 0.1667, 0.109], ["N", 0.1667, 0.6667, 0.1225], ["N", 0.3333, 1.0, 0.1225], ["N", 0.1667, 0.1667, 0.1225], ["N", 0.3333, 0.5, 0.1225], ["N", 0.5, 0.8333, 0.1225], ["N", 0.5, 0.3333, 0.1225], ["N", 0.6667, 0.6667, 0.1225], ["N", 0.8333, 1.0, 0.1225], ["N", 0.6667, 0.1667, 0.1225], ["N", 0.8333, 0.5, 0.1225], ["N", 0.0, 0.8333, 0.1225], ["N", 1.0, 0.3333, 0.1225], ["Ga", 0.1667, 0.6667, 0.1636], ["Ga", 0.3333, 1.0, 0.1636], ["Ga", 0.1667, 0.1667, 0.1636], ["Ga", 0.3333, 0.5, 0.1636], ["Ga", 0.5, 0.8333, 0.1636], ["Ga", 0.5, 0.3333, 0.1636], ["Ga", 0.6667, 0.6667, 0.1636], ["Ga", 0.8333, 1.0, 0.1636], ["Ga", 0.6667, 0.1667, 0.1636], ["Ga", 0.8333, 0.5, 0.1636], ["Ga", 0.0, 0.8333, 0.1636], ["Ga", 1.0, 0.3333, 0.1636], ["N", 0.0, 0.5, 0.177], ["N", 0.1667, 0.8333, 0.177], ["N", 0.0, 0.0, 0.177], ["N", 0.1667, 0.3333, 0.177], ["N", 0.3333, 0.6667, 0.177], ["N", 0.3333, 0.1667, 0.177], ["N", 0.5, 0.5, 0.177], ["N", 0.6667, 0.8333, 0.177], ["N", 0.5, 0.0, 0.177], ["N", 0.6667, 0.3333, 0.177], ["N", 0.8333, 0.6667, 0.177], ["N", 0.8333, 0.1667, 0.177], ["Ga", 0.0, 0.5, 0.2181], ["Ga", 0.1667, 0.8333, 0.2181], ["Ga", 0.0, 0.0, 0.2181], ["Ga", 0.1667, 0.3333, 0.2181], ["Ga", 0.3333, 0.6667, 0.2181], ["Ga", 0.3333, 0.1667, 0.2181], ["Ga", 0.5, 0.5, 0.2181], ["Ga", 0.6667, 0.8333, 0.2181], ["Ga", 0.5, 0.0, 0.2181], ["Ga", 0.6667, 0.3333, 0.2181], ["Ga", 0.8333, 0.6667, 0.2181], ["Ga", 0.8333, 0.1667, 0.2181], ["N", 0.1667, 0.6667, 0.2315], ["N", 0.3333, 1.0, 0.2315], ["N", 0.1667, 0.1667, 0.2315], ["N", 0.3333, 0.5, 0.2315], ["N", 0.5, 0.8333, 0.2315], ["N", 0.5, 0.3333, 0.2315], ["N", 0.6667, 0.6667, 0.2315], ["N", 0.8333, 1.0, 0.2315], ["N", 0.6667, 0.1667, 0.2315], ["N", 0.8333, 0.5, 0.2315], ["N", 0.0, 0.8333, 0.2315], ["N", 1.0, 0.3333, 0.2315], ["H", 0.3333, 1.0, 0.2529], ["H", 0.1667, 0.1667, 0.2529], ["H", 0.3333, 0.5, 0.2529], ["H", 0.5, 0.8333, 0.2529], ["H", 0.6667, 0.6667, 0.2529], ["H", 0.6667, 0.1667, 0.2529], ["H", 0.8333, 0.5, 0.2529], ["H", 0.0, 0.8333, 0.2529], ["H", 1.0, 0.3333, 0.2529], ["La", 0.586, 0.9243, 0.6514], ["Zn", 0.592, 0.3865, 0.8015], ["Zn", 0.9847, 0.9136, 0.7777], ["O", 0.7101, 0.0914, 0.7422], ["La", 0.9715, 0.6325, 0.9289], ["O", 0.2757, 0.5805, 0.9069], ["Zn", 0.5534, 0.0665, 0.8205], ["La", 0.7734, 0.242, 0.9276], ["La", 0.7515, 0.6497, 0.8698], ["Zn", 0.685, 0.9303, 0.7659], ["O", 0.3425, 0.1813, 0.9613], ["O", 0.4046, 0.8346, 0.742], ["O", 0.807, 0.1309, 0.6275], ["O", 0.5208, 0.2903, 0.7101], ["O", 0.7444, 0.1428, 0.8406], ["O", 0.6936, 0.8295, 0.7325], ["Zn", 0.8517, 0.8695, 0.6402], ["O", 0.3945, 0.3485, 0.8054], ["O", 0.113, 0.0622, 0.7537], ["O", 0.6391, 0.8278, 0.961], ["O", 0.1632, 0.09, 0.8621], ["O", 0.5024, 0.7033, 0.6751], ["O", 0.48, 0.4809, 0.7389], ["O", 0.2287, 0.3775, 0.6911], ["Zn", 0.1481, 0.2284, 0.8861], ["O", 0.4882, 0.4863, 0.6311], ["La", 0.6099, 0.7116, 0.8117], ["O", 0.2718, 0.9871, 0.7195], ["La", 0.9621, 0.9097, 0.7139], ["O", 0.0327, 0.8871, 0.8161], ["O", 0.9743, 0.1556, 0.7212], ["O", 0.1694, 0.3404, 0.6279], ["O", 0.9514, 0.4152, 0.8999], ["La", 0.5305, 0.3251, 0.6587], ["La", 0.0285, 0.1812, 0.6608], ["O", 0.1749, 0.6886, 0.7869], ["La", 0.562, 0.4388, 0.9307], ["O", 0.1932, 0.3903, 0.7571], ["La", 0.4475, 0.6645, 0.7215], ["O", 0.1461, 0.8295, 0.9587], ["Zn", 0.0246, 0.1813, 0.9482], ["La", 0.8059, 0.8668, 0.93], ["O", 0.509, 0.573, 0.8521], ["La", 0.2811, 0.2423, 0.7208], ["O", 0.019, 0.4918, 0.6273], ["O", 0.955, 0.6439, 0.8511], ["O", 0.3592, 0.1542, 0.6297], ["La", 0.9331, 0.6077, 0.656], ["O", 0.1846, 0.3407, 0.9622], ["O", 0.5898, 0.2167, 0.7925], ["La", 0.4057, 0.29, 0.8512], ["La", 0.4418, 0.8148, 0.9304], ["La", 0.9451, 0.6424, 0.7973], ["O", 0.9205, 0.3414, 0.6778], ["La", 0.1804, 0.0097, 0.9286], ["O", 0.9391, 0.4367, 0.812], ["La", 0.503, 0.0771, 0.7229], ["O", 0.8184, 0.919, 0.7916], ["O", 0.3748, 0.7471, 0.6262], ["O", 0.7523, 0.5014, 0.9039], ["O", 0.2099, 0.621, 0.7014], ["O", 0.5551, 0.9123, 0.7987], ["La", 0.1559, 0.8789, 0.857], ["O", 0.8685, 0.4409, 0.748], ["La", 0.1644, 0.7617, 0.7324], ["La", 0.9588, 0.0584, 0.8311], ["O", 0.974, 0.8217, 0.9034], ["O", 0.503, 0.9983, 0.962], ["La", 0.1627, 0.4607, 0.8065], ["O", 0.8064, 0.6571, 0.9581], ["Zn", 0.3827, 0.4423, 0.7734], ["O", 0.6243, 0.0093, 0.9009], ["O", 0.3259, 0.6614, 0.9643], ["O", 0.7025, 0.5728, 0.7877], ["Zn", 0.4705, 0.0529, 0.8865], ["O", 0.761, 0.872, 0.8543], ["O", 0.7017, 0.5595, 0.6821], ["O", 0.1433, 0.0838, 0.6852], ["O", 0.6497, 0.4154, 0.8439], ["O", 0.003, 0.4827, 0.9599], ["O", 0.8463, 0.1569, 0.962], ["Zn", 0.3743, 0.7857, 0.7823], ["Zn", 0.1241, 0.452, 0.8848], ["Zn", 0.1825, 0.4987, 0.9458], ["O", 0.8191, 0.6835, 0.628], ["Zn", 0.6951, 0.9913, 0.8664], ["O", 0.0031, 0.9984, 0.9615], ["La", 0.7, 0.5126, 0.7312], ["O", 0.0382, 0.7767, 0.69], ["O", 0.1256, 0.7951, 0.6292], ["La", 0.2387, 0.9653, 0.6617], ["Zn", 0.4224, 0.5537, 0.8881], ["O", 0.6638, 0.3268, 0.9612], ["O", 0.1206, 0.3425, 0.8541], ["O", 0.9535, 0.7576, 0.752], ["O", 0.5351, 0.215, 0.9108], ["La", 0.0373, 0.3983, 0.7179], ["La", 0.2674, 0.5461, 0.6539], ["O", 0.4889, 0.0433, 0.675], ["Zn", 0.0464, 0.1874, 0.7607], ["O", 0.7045, 0.3512, 0.6292], ["La", 0.8013, 0.2543, 0.7797], ["O", 0.0241, 0.0131, 0.6278], ["Zn", 0.6203, 0.6405, 0.6542], ["O", 0.6691, 0.8106, 0.6248], ["O", 0.4167, 0.0557, 0.8478], ["O", 0.8111, 0.9584, 0.6766], ["O", 0.9935, 0.2221, 0.7963], ["O", 0.3508, 0.3497, 0.8969], ["O", 0.6037, 0.6568, 0.9098], ["La", 0.8309, 0.3837, 0.8558], ["O", 0.2901, 0.9039, 0.9019], ["Zn", 0.8522, 0.3128, 0.6401], ["Zn", 0.4882, 0.1491, 0.9495], ["Zn", 0.7757, 0.0206, 0.7125], ["O", 0.9922, 0.121, 0.9099], ["O", 0.4001, 0.618, 0.789]]}, "structure_after_r2scan": {"lattice_angstrom": [[9.567, 5.524, 0.0], [-9.567, 5.524, 0.0], [0.0, 0.0, 47.634]], "sites_fractional": [["Ga", 0.0071, 0.5005, 0.5889], ["Ga", 0.1599, 0.8248, 0.5916], ["Ga", 0.0101, 0.0053, 0.589], ["Ga", 0.1695, 0.3364, 0.59], ["Ga", 0.3418, 0.681, 0.5895], ["Ga", 0.3375, 0.1679, 0.5918], ["Ga", 0.4999, 0.5005, 0.5918], ["Ga", 0.6717, 0.8298, 0.5865], ["Ga", 0.4994, 0.0015, 0.5813], ["Ga", 0.6738, 0.3399, 0.5901], ["Ga", 0.8336, 0.6704, 0.5891], ["Ga", 0.8335, 0.1596, 0.589], ["N", 0.1708, 0.6684, 0.5754], ["N", 0.3286, 0.9959, 0.5765], ["N", 0.1758, 0.1724, 0.576], ["N", 0.3371, 0.5078, 0.577], ["N", 0.5092, 0.8396, 0.5738], ["N", 0.5036, 0.3346, 0.5771], ["N", 0.6645, 0.6605, 0.5747], ["N", 0.8388, 0.9985, 0.5749], ["N", 0.669, 0.1698, 0.5758], ["N", 0.8395, 0.5048, 0.5761], ["N", 0.0019, 0.8349, 0.5755], ["N", 0.9988, 0.3291, 0.5756], ["Ga", 0.1671, 0.6671, 0.5349], ["Ga", 0.3294, 0.9993, 0.5346], ["Ga", 0.1681, 0.1679, 0.5352], ["Ga", 0.3342, 0.501, 0.5357], ["Ga", 0.5007, 0.832, 0.5331], ["Ga", 0.5003, 0.3339, 0.5358], ["Ga", 0.666, 0.6643, 0.5344], ["Ga", 0.8348, 0.0002, 0.5344], ["Ga", 0.6693, 0.1696, 0.534], ["Ga", 0.8346, 0.5013, 0.5351], ["Ga", 1.0, 0.8334, 0.535], ["Ga", 0.0005, 0.3331, 0.5349], ["N", 0.0, 0.5, 0.5211], ["N", 0.1667, 0.8333, 0.5211], ["N", 0.0, 0.0, 0.5211], ["N", 0.1667, 0.3333, 0.5211], ["N", 0.3333, 0.6667, 0.5211], ["N", 0.3333, 0.1667, 0.5211], ["N", 0.5, 0.5, 0.5211], ["N", 0.6667, 0.8333, 0.5211], ["N", 0.5, 0.0, 0.5211], ["N", 0.6667, 0.3333, 0.5211], ["N", 0.8333, 0.6667, 0.5211], ["N", 0.8333, 0.1667, 0.5211], ["Ga", 0.0, 0.5, 0.48], ["Ga", 0.1667, 0.8333, 0.48], ["Ga", 0.0, 0.0, 0.48], ["Ga", 0.1667, 0.3333, 0.48], ["Ga", 0.3333, 0.6667, 0.48], ["Ga", 0.3333, 0.1667, 0.48], ["Ga", 0.5, 0.5, 0.48], ["Ga", 0.6667, 0.8333, 0.48], ["Ga", 0.5, 0.0, 0.48], ["Ga", 0.6667, 0.3333, 0.48], ["Ga", 0.8333, 0.6667, 0.48], ["Ga", 0.8333, 0.1667, 0.48], ["N", 0.1667, 0.6667, 0.4665], ["N", 0.3333, 1.0, 0.4665], ["N", 0.1667, 0.1667, 0.4665], ["N", 0.3333, 0.5, 0.4665], ["N", 0.5, 0.8333, 0.4665], ["N", 0.5, 0.3333, 0.4665], ["N", 0.6667, 0.6667, 0.4665], ["N", 0.8333, 1.0, 0.4665], ["N", 0.6667, 0.1667, 0.4665], ["N", 0.8333, 0.5, 0.4665], ["N", 0.0, 0.8333, 0.4665], ["N", 1.0, 0.3333, 0.4665], ["Ga", 0.1667, 0.6667, 0.4255], ["Ga", 0.3333, 1.0, 0.4255], ["Ga", 0.1667, 0.1667, 0.4255], ["Ga", 0.3333, 0.5, 0.4255], ["Ga", 0.5, 0.8333, 0.4255], ["Ga", 0.5, 0.3333, 0.4255], ["Ga", 0.6667, 0.6667, 0.4255], ["Ga", 0.8333, 1.0, 0.4255], ["Ga", 0.6667, 0.1667, 0.4255], ["Ga", 0.8333, 0.5, 0.4255], ["Ga", 0.0, 0.8333, 0.4255], ["Ga", 1.0, 0.3333, 0.4255], ["N", 0.0, 0.5, 0.412], ["N", 0.1667, 0.8333, 0.412], ["N", 0.0, 0.0, 0.412], ["N", 0.1667, 0.3333, 0.412], ["N", 0.3333, 0.6667, 0.412], ["N", 0.3333, 0.1667, 0.412], ["N", 0.5, 0.5, 0.412], ["N", 0.6667, 0.8333, 0.412], ["N", 0.5, 0.0, 0.412], ["N", 0.6667, 0.3333, 0.412], ["N", 0.8333, 0.6667, 0.412], ["N", 0.8333, 0.1667, 0.412], ["Ga", 0.0, 0.5, 0.3709], ["Ga", 0.1667, 0.8333, 0.3709], ["Ga", 0.0, 0.0, 0.3709], ["Ga", 0.1667, 0.3333, 0.3709], ["Ga", 0.3333, 0.6667, 0.3709], ["Ga", 0.3333, 0.1667, 0.3709], ["Ga", 0.5, 0.5, 0.3709], ["Ga", 0.6667, 0.8333, 0.3709], ["Ga", 0.5, 0.0, 0.3709], ["Ga", 0.6667, 0.3333, 0.3709], ["Ga", 0.8333, 0.6667, 0.3709], ["Ga", 0.8333, 0.1667, 0.3709], ["N", 0.1667, 0.6667, 0.3575], ["N", 0.3333, 1.0, 0.3575], ["N", 0.1667, 0.1667, 0.3575], ["N", 0.3333, 0.5, 0.3575], ["N", 0.5, 0.8333, 0.3575], ["N", 0.5, 0.3333, 0.3575], ["N", 0.6667, 0.6667, 0.3575], ["N", 0.8333, 1.0, 0.3575], ["N", 0.6667, 0.1667, 0.3575], ["N", 0.8333, 0.5, 0.3575], ["N", 0.0, 0.8333, 0.3575], ["N", 1.0, 0.3333, 0.3575], ["H", 0.3333, 1.0, 0.3361], ["H", 0.1667, 0.1667, 0.3361], ["H", 0.3333, 0.5, 0.3361], ["H", 0.5, 0.8333, 0.3361], ["H", 0.6667, 0.6667, 0.3361], ["H", 0.6667, 0.1667, 0.3361], ["H", 0.8333, 0.5, 0.3361], ["H", 0.0, 0.8333, 0.3361], ["H", 1.0, 0.3333, 0.3361], ["Ga", 0.9998, 0.4969, 0.9986], ["Ga", 0.1621, 0.8304, 0.9971], ["Ga", 0.9967, 0.9951, 0.0002], ["Ga", 0.1662, 0.3324, 0.0006], ["Ga", 0.3314, 0.6683, 0.0017], ["Ga", 0.3283, 0.1655, 0.9997], ["Ga", 0.4986, 0.5008, 0.0084], ["Ga", 0.6601, 0.8338, 0.9986], ["Ga", 0.4981, 0.9975, 0.0006], ["Ga", 0.6698, 0.3336, 0.9998], ["Ga", 0.83, 0.6655, 0.9966], ["Ga", 0.8326, 0.1633, 0.0001], ["N", 0.1625, 0.6659, 0.0132], ["N", 0.3294, 0.9984, 0.0126], ["N", 0.1637, 0.1647, 0.0137], ["N", 0.331, 0.4994, 0.0147], ["N", 0.4977, 0.8331, 0.0145], ["N", 0.4996, 0.3323, 0.0134], ["N", 0.6666, 0.6687, 0.0131], ["N", 0.8299, 0.9956, 0.0135], ["N", 0.6664, 0.1659, 0.0134], ["N", 0.8339, 0.5015, 0.0123], ["N", 0.9957, 0.8283, 0.0127], ["N", 0.9991, 0.3317, 0.0136], ["Ga", 0.165, 0.667, 0.0539], ["Ga", 0.332, 0.9986, 0.0537], ["Ga", 0.1659, 0.166, 0.0544], ["Ga", 0.3309, 0.4999, 0.0558], ["Ga", 0.5004, 0.8338, 0.0548], ["Ga", 0.5001, 0.3309, 0.0552], ["Ga", 0.6701, 0.67, 0.0547], ["Ga", 0.8331, 0.9996, 0.0541], ["Ga", 0.6669, 0.1663, 0.0543], ["Ga", 0.8344, 0.5012, 0.0535], ["Ga", 0.9999, 0.8324, 0.0536], ["Ga", 0.9994, 0.3335, 0.0543], ["N", 0.0, 0.5, 0.068], ["N", 0.1667, 0.8333, 0.068], ["N", 0.0, 0.0, 0.068], ["N", 0.1667, 0.3333, 0.068], ["N", 0.3333, 0.6667, 0.068], ["N", 0.3333, 0.1667, 0.068], ["N", 0.5, 0.5, 0.068], ["N", 0.6667, 0.8333, 0.068], ["N", 0.5, 0.0, 0.068], ["N", 0.6667, 0.3333, 0.068], ["N", 0.8333, 0.6667, 0.068], ["N", 0.8333, 0.1667, 0.068], ["Ga", 0.0, 0.5, 0.109], ["Ga", 0.1667, 0.8333, 0.109], ["Ga", 0.0, 0.0, 0.109], ["Ga", 0.1667, 0.3333, 0.109], ["Ga", 0.3333, 0.6667, 0.109], ["Ga", 0.3333, 0.1667, 0.109], ["Ga", 0.5, 0.5, 0.109], ["Ga", 0.6667, 0.8333, 0.109], ["Ga", 0.5, 0.0, 0.109], ["Ga", 0.6667, 0.3333, 0.109], ["Ga", 0.8333, 0.6667, 0.109], ["Ga", 0.8333, 0.1667, 0.109], ["N", 0.1667, 0.6667, 0.1225], ["N", 0.3333, 1.0, 0.1225], ["N", 0.1667, 0.1667, 0.1225], ["N", 0.3333, 0.5, 0.1225], ["N", 0.5, 0.8333, 0.1225], ["N", 0.5, 0.3333, 0.1225], ["N", 0.6667, 0.6667, 0.1225], ["N", 0.8333, 1.0, 0.1225], ["N", 0.6667, 0.1667, 0.1225], ["N", 0.8333, 0.5, 0.1225], ["N", 0.0, 0.8333, 0.1225], ["N", 1.0, 0.3333, 0.1225], ["Ga", 0.1667, 0.6667, 0.1636], ["Ga", 0.3333, 1.0, 0.1636], ["Ga", 0.1667, 0.1667, 0.1636], ["Ga", 0.3333, 0.5, 0.1636], ["Ga", 0.5, 0.8333, 0.1636], ["Ga", 0.5, 0.3333, 0.1636], ["Ga", 0.6667, 0.6667, 0.1636], ["Ga", 0.8333, 1.0, 0.1636], ["Ga", 0.6667, 0.1667, 0.1636], ["Ga", 0.8333, 0.5, 0.1636], ["Ga", 0.0, 0.8333, 0.1636], ["Ga", 1.0, 0.3333, 0.1636], ["N", 0.0, 0.5, 0.177], ["N", 0.1667, 0.8333, 0.177], ["N", 0.0, 0.0, 0.177], ["N", 0.1667, 0.3333, 0.177], ["N", 0.3333, 0.6667, 0.177], ["N", 0.3333, 0.1667, 0.177], ["N", 0.5, 0.5, 0.177], ["N", 0.6667, 0.8333, 0.177], ["N", 0.5, 0.0, 0.177], ["N", 0.6667, 0.3333, 0.177], ["N", 0.8333, 0.6667, 0.177], ["N", 0.8333, 0.1667, 0.177], ["Ga", 0.0, 0.5, 0.2181], ["Ga", 0.1667, 0.8333, 0.2181], ["Ga", 0.0, 0.0, 0.2181], ["Ga", 0.1667, 0.3333, 0.2181], ["Ga", 0.3333, 0.6667, 0.2181], ["Ga", 0.3333, 0.1667, 0.2181], ["Ga", 0.5, 0.5, 0.2181], ["Ga", 0.6667, 0.8333, 0.2181], ["Ga", 0.5, 0.0, 0.2181], ["Ga", 0.6667, 0.3333, 0.2181], ["Ga", 0.8333, 0.6667, 0.2181], ["Ga", 0.8333, 0.1667, 0.2181], ["N", 0.1667, 0.6667, 0.2315], ["N", 0.3333, 1.0, 0.2315], ["N", 0.1667, 0.1667, 0.2315], ["N", 0.3333, 0.5, 0.2315], ["N", 0.5, 0.8333, 0.2315], ["N", 0.5, 0.3333, 0.2315], ["N", 0.6667, 0.6667, 0.2315], ["N", 0.8333, 1.0, 0.2315], ["N", 0.6667, 0.1667, 0.2315], ["N", 0.8333, 0.5, 0.2315], ["N", 0.0, 0.8333, 0.2315], ["N", 1.0, 0.3333, 0.2315], ["H", 0.3333, 1.0, 0.2529], ["H", 0.1667, 0.1667, 0.2529], ["H", 0.3333, 0.5, 0.2529], ["H", 0.5, 0.8333, 0.2529], ["H", 0.6667, 0.6667, 0.2529], ["H", 0.6667, 0.1667, 0.2529], ["H", 0.8333, 0.5, 0.2529], ["H", 0.0, 0.8333, 0.2529], ["H", 1.0, 0.3333, 0.2529], ["La", 0.5867, 0.9228, 0.6522], ["Zn", 0.5898, 0.3857, 0.8013], ["Zn", 0.98, 0.9103, 0.7773], ["O", 0.7121, 0.0941, 0.7422], ["La", 0.9681, 0.6307, 0.9286], ["O", 0.2755, 0.5807, 0.9068], ["Zn", 0.5481, 0.0656, 0.8204], ["La", 0.7692, 0.2414, 0.9274], ["La", 0.7498, 0.6494, 0.8694], ["Zn", 0.6809, 0.9302, 0.7654], ["O", 0.3386, 0.1798, 0.961], ["O", 0.4068, 0.8387, 0.7419], ["O", 0.8058, 0.1315, 0.6274], ["O", 0.5209, 0.2927, 0.7095], ["O", 0.7412, 0.1437, 0.84], ["O", 0.6917, 0.8302, 0.7319], ["Zn", 0.8528, 0.8708, 0.6404], ["O", 0.3904, 0.3443, 0.8049], ["O", 0.1087, 0.0587, 0.7531], ["O", 0.6378, 0.8276, 0.9608], ["O", 0.1603, 0.0902, 0.8616], ["O", 0.5001, 0.7, 0.6753], ["O", 0.4799, 0.482, 0.7386], ["O", 0.2282, 0.377, 0.6905], ["Zn", 0.1488, 0.2293, 0.886], ["O", 0.4907, 0.4875, 0.6307], ["La", 0.608, 0.7125, 0.8114], ["O", 0.2743, 0.9907, 0.7188], ["La", 0.9592, 0.9085, 0.7137], ["O", 0.0284, 0.8844, 0.8157], ["O", 0.9745, 0.1562, 0.7203], ["O", 0.169, 0.343, 0.628], ["O", 0.9506, 0.4119, 0.8999], ["La", 0.5307, 0.3273, 0.6589], ["La", 0.0284, 0.1828, 0.6614], ["O", 0.1732, 0.6859, 0.7863], ["La", 0.559, 0.4363, 0.9299], ["O", 0.193, 0.3868, 0.7563], ["La", 0.4444, 0.6632, 0.722], ["O", 0.1452, 0.8271, 0.9586], ["Zn", 0.0225, 0.1803, 0.9481], ["La", 0.804, 0.8668, 0.9295], ["O", 0.5065, 0.5742, 0.8514], ["La", 0.2791, 0.242, 0.7208], ["O", 0.0166, 0.4925, 0.6272], ["O", 0.9548, 0.6435, 0.8513], ["O", 0.3601, 0.1548, 0.6296], ["La", 0.9329, 0.6083, 0.6566], ["O", 0.1824, 0.341, 0.962], ["O", 0.5847, 0.2141, 0.792], ["La", 0.4021, 0.2883, 0.8504], ["La", 0.4395, 0.8149, 0.9299], ["La", 0.9442, 0.641, 0.7975], ["O", 0.9236, 0.3472, 0.6776], ["La", 0.1771, 0.0077, 0.9283], ["O", 0.9408, 0.4367, 0.8125], ["La", 0.5054, 0.0809, 0.7229], ["O", 0.8149, 0.9187, 0.791], ["O", 0.377, 0.7488, 0.6259], ["O", 0.7501, 0.4967, 0.9033], ["O", 0.208, 0.6204, 0.7022], ["O", 0.5526, 0.9122, 0.7988], ["La", 0.1516, 0.8783, 0.857], ["O", 0.8657, 0.4405, 0.7483], ["La", 0.1662, 0.7656, 0.7329], ["La", 0.9583, 0.0576, 0.8305], ["O", 0.9715, 0.8193, 0.9032], ["O", 0.5001, 0.9964, 0.9619], ["La", 0.1631, 0.4597, 0.8064], ["O", 0.8052, 0.6571, 0.9581], ["Zn", 0.3829, 0.4416, 0.7731], ["O", 0.6228, 0.008, 0.9005], ["O", 0.3271, 0.6598, 0.964], ["O", 0.7006, 0.5724, 0.7876], ["Zn", 0.4675, 0.0511, 0.8864], ["O", 0.7606, 0.8731, 0.8538], ["O", 0.7057, 0.562, 0.6816], ["O", 0.1414, 0.0828, 0.6848], ["O", 0.6484, 0.4156, 0.8433], ["O", 0.002, 0.4833, 0.9597], ["O", 0.8441, 0.1567, 0.9617], ["Zn", 0.3732, 0.786, 0.7821], ["Zn", 0.1239, 0.4511, 0.8848], ["Zn", 0.181, 0.4991, 0.9455], ["O", 0.8208, 0.685, 0.6278], ["Zn", 0.6942, 0.9924, 0.8658], ["O", 0.0005, 0.9973, 0.9615], ["La", 0.7021, 0.5173, 0.7318], ["O", 0.0386, 0.7759, 0.6901], ["O", 0.1267, 0.7965, 0.6294], ["La", 0.2405, 0.9659, 0.6625], ["Zn", 0.4225, 0.5545, 0.8877], ["O", 0.6603, 0.325, 0.9611], ["O", 0.1249, 0.3452, 0.8538], ["O", 0.9503, 0.7554, 0.7515], ["O", 0.5331, 0.2128, 0.9108], ["La", 0.0343, 0.3982, 0.7187], ["La", 0.2648, 0.5479, 0.6548], ["O", 0.4895, 0.0423, 0.6746], ["Zn", 0.0424, 0.1841, 0.7603], ["O", 0.7038, 0.3527, 0.629], ["La", 0.798, 0.2534, 0.7807], ["O", 0.0236, 0.016, 0.6275], ["Zn", 0.6211, 0.6416, 0.6544], ["O", 0.6701, 0.8111, 0.6247], ["O", 0.4123, 0.055, 0.8479], ["O", 0.8114, 0.9575, 0.6765], ["O", 0.9932, 0.2227, 0.7959], ["O", 0.3517, 0.3501, 0.8964], ["O", 0.6038, 0.6559, 0.9094], ["La", 0.8294, 0.3842, 0.8561], ["O", 0.2876, 0.9016, 0.9018], ["Zn", 0.8505, 0.3129, 0.6403], ["Zn", 0.4844, 0.1473, 0.9495], ["Zn", 0.7752, 0.0211, 0.7125], ["O", 0.9951, 0.118, 0.91], ["O", 0.3998, 0.618, 0.788]]}, "definitions": "The barrier for holes is the channel's valence edge less the insulator's, and that for electrons is the insulator's conduction edge less the channel's. By our own rule, the glass's valence edge passes over one filled level for every 20 anions, which in oxides usually puts it 0.2 to 0.7 eV under the highest, and with nitrogen can put it further. Its conduction edge passes over up to as many empty levels that are spread over fewer than ten atoms.", "notes_on_the_results": {"known_limit": "Against 12 measured cases on GaN and SiC, ten of this method's conduction edges were within about 0.8 eV, as often high as low. MgO's was about 3 eV too low, and that of an oxide of Al and Ti 1.5 eV too high. So a change in the barrier for electrons between insulators was no better than predicting none. "}, "run_times": ["r²SCAN and HSE06 on the channel's crystal (4 atoms): 11 s on 16 vCPUs (Intel Xeon).", "melt, quench and vibrations of the glass with PET-MAD, 6 runs (108 atoms): 960 to 1,277 s each on 4 vCPUs (Intel Xeon).", "r²SCAN relaxation of the glass in the DFT code, 6 runs (108 atoms): 142 to 634 s each on 16 vCPUs (AMD EPYC).", "levels of the glass in the DFT code, once with HSE06 and twice with dielectric-dependent PBE0, 6 runs (108 atoms): 348 to 656 s each on 16 vCPUs (AMD EPYC, Intel Xeon).", "melt and quench of the insulator on the channel with PET-MAD, 10 runs (285 atoms): 551 to 1,093 s each on 16 vCPUs (Intel Xeon).", "r²SCAN relaxation of the stack in the DFT code, 10 runs (375 atoms): 330 to 702 s each on 16 vCPUs (AMD EPYC, Intel Xeon)."]}